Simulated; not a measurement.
{"formula": "Sc2CuSb", "space_group": "Amm2", "property": "electric field gradients and quadrupole couplings", "method": {"name": "r²SCAN", "program": "dft", "known_error": "In our tests on 74 crystals, none a known magnet or with a U, 83 quadrupole couplings lay typically 10% from the measured ones, but small ones can be far off, and in four salts with nearly degenerate d orbitals Fe's Mössbauer splittings were mostly 1.6 to 3 times too large."}, "notes": ["The gradients are for atoms at rest. Vzz is the tensor's principal value of largest size. A coupling is the size of eQVzz/h, for the isotope's tabulated quadrupole moment Q (Stone, IAEA, INDC(NDS)-0833, 2021). A site's number counts its element's sites in the structure's order.", "Spin–orbit coupling is left out, which can move the gradients at and beside Sb. In our tests it moved some heavy elements' by next to nothing, and Bi's in Bi₂Se₃ by over half.", "The gradients are those of the magnetic state, whose order, uneven filling of the orbitals or slight distortion can give a site a gradient or an asymmetry that the structure's symmetry forbids. Where it makes a site's atoms differ, the largest is given. An NQR line leaves out the hyperfine field of that order, which would split it."], "caution": "Some of these results are doubtful; see the notes after them.", "structure": {"cell": {"a": 4, "b": 3.94, "c": 10.535}, "sites": [["Sc", "2a", 0, 0, 0], ["Sc", "2b", 0.5, 0, 0.2954], ["Cu", "2a", 0, 0, 0.7415], ["Sb", "2b", 0.5, 0, 0.5778]], "relaxed_in": "r²SCAN", "starting_structure": "a calculated one from the Alexandria database"}, "values": {"sites": {"Sc1": {"Vzz_1e21_V_per_m2": -1.78, "asymmetry": 0.1, "isotope": "45Sc", "quadrupole_coupling_size_MHz": 9.46, "highest_NQR_line_MHz": 2.03}, "Sc2": {"Vzz_1e21_V_per_m2": -1.33, "asymmetry": 0.85, "isotope": "45Sc", "quadrupole_coupling_size_MHz": 7.1, "highest_NQR_line_MHz": 1.4}, "Cu": {"Vzz_1e21_V_per_m2": -0.92, "asymmetry": 0.79, "Vzz_axis": "along c (towards a neighbouring Sc)", "isotope": "63Cu", "quadrupole_coupling_size_MHz": 4.89, "highest_NQR_line_MHz": 2.69}, "Sb": {"Vzz_1e21_V_per_m2": -6.33, "asymmetry": 0.54, "isotope": "121Sb", "quadrupole_coupling_size_MHz": 83.2, "highest_NQR_line_MHz": 23.7}}}, "ground_state": {"method": "r²SCAN", "program": "dft", "energy_above_hull_meV_per_atom": 88, "magnetic_order": "ferromagnetic", "kind_of_order_is_decided_in_this_method": false}, "notes_on_the_results": {"notes": ["By Löwdin's projections, Cu's d orbitals hold 9.70 electrons, and dxy + dx²−y² − (dxz + dyz)/2 − dz² is +0.02, with z along the axis of Vzz. These counts move charge from anions to cations, so they compare only between sites with like neighbours, and to about 0.03 electron. A positive imbalance makes Vzz more positive, but uneven p orbitals, which aren't counted, often outweigh it.", "At Sc1, Sc2 and Sb, a coarser mesh of k-points may change the gradient by up to a quarter, or by 0.04 × 10²¹ V/m² where it is small.", "Where the asymmetry is near 1, Vzz's sign and axis say little.", "The remaining notes are on the crystal's structure and ground state.", "The magnetic order is undecided, since the lowest states are too close to rank with confidence. DFT often gives a metal weak moments that the real one lacks, so this one's may not be real."]}, "run_times": {"this_property": ["r²SCAN single point with electric field gradients, 2 runs (4 atoms, spin-polarised): 85 s (5,040 k-points) and 2.8 min (12,348 k-points) on 16 vCPUs (AMD EPYC).", "r²SCAN single point (4 atoms, 3,024 k-points, spin-polarised): 56 s on 16 vCPUs (AMD EPYC).", "Together these used 82 vCPU-minutes."]}}